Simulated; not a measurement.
{"material": "amorphous Ta₀.₉La₀.₁O₁.₇₅N₀.₄₄ on 4H-SiC", "family": "amorphous insulators on GaN and silicon carbide", "design": {"channel": "4H-SiC", "host": "Ta", "guest": "La", "share": 0.1, "nitrogen": 0.2}, "what": "one cell of amorphous Ta₀.₉La₀.₁O₁.₇₅N₀.₄₄", "formula": "La3Ta28N13O55", "method": "Quenched from the melt with the learned potential PET-MAD, which also gave the vibrations, and relaxed with its cell in r²SCAN (our DFT code). The gap with vibrations is from one snapshot, so its difference from the gap at rest is noisy. A gap is at Γ. It passes over one filled level for every 20 anions, and up to as many empty ones that are spread over fewer than ten atoms. The optical permittivity is from r²SCAN in VASP.", "check_against_measurements": {"summary": "Barriers for holes were compared with 18 photoemission values from three groups, mostly of simple oxides on GaN. A change of insulator within one group's values was 0.63 eV off, against 1.03 eV for predicting no change, but among the metal oxides alone it was hardly better than predicting no change. Barriers for electrons failed the same check (1.6 eV off, no better than no change), and oxynitrides, the interface's own dipole and the other properties are unchecked.", "properties": {"barrier for holes": {"bar": "missed, with an error in a change of 0.63 eV, where 0.5 was allowed and predicting no change gives 1.03", "least_change_taken_as_resolved": "0.65 eV"}}, "failed": {"barrier for electrons": "an error in a change of 1.63 eV, against a bar of 0.50 and 1.60 for predicting no change"}}, "known_limit": "Against 12 measured cases on GaN and SiC, ten of this method's conduction edges were within about 0.8 eV, as often high as low. MgO's was about 3 eV too low, and that of an oxide of Al and Ti 1.5 eV too high. So a change in the barrier for electrons between insulators was no better than predicting none.", "caveats": ["By our own rule, a cell is partly crystallised if its cations' strongest Bragg peak is over half a perfect crystal's. Glassy ones have 0.15 to 0.4 of it, and some lie between.", "The hybrid's gaps of these glasses can miss those of real films by about 2 eV either way. Silica's is 9.9 eV against a measured 8.9 (Afanas'ev and Stesmans, 2000), and MgO's barriers on GaN are 2.3 eV for holes and 0.1 for electrons, against a measured 1.2 and 2.8 (Supardan and colleagues, 2019)."], "quench_ps": 13.8, "partly_crystallised": false, "density_g_cm3": 7.08, "optical_permittivity_zz": 4.251, "gap_ev": {"r2scan": 3.3, "hse06": 4.143, "dielectric_dependent_pbe0": 4.778, "dielectric_dependent_pbe0_with_vibrations": 4.617}, "cations": {"La": {"anions_around": 7.0, "median_bond_angstrom": 2.505}, "Ta": {"anions_around": 5.286, "median_bond_angstrom": 1.948}}, "largest_force_left_ev_angstrom": 0.038, "structure_from_learned_potential": {"lattice_angstrom": [[11.505, 0.0, 0.0], [0.0, 11.505, 0.0], [0.0, 0.0, 11.505]], "sites_fractional": [["O", 0.1177, 0.2897, 0.7008], ["O", 0.5806, 0.2391, 0.6008], ["O", 0.4081, 0.059, 0.9699], ["La", 0.0913, 0.2839, 0.9259], ["Ta", 0.7169, 0.2525, 0.6823], ["O", 0.3653, 0.0632, 0.2181], ["Ta", 0.5298, 0.109, 0.3145], ["Ta", 0.7629, 0.9938, 0.2889], ["O", 0.158, 0.6377, 0.9707], ["O", 0.3353, 0.464, 0.6677], ["Ta", 0.8306, 0.9727, 0.5853], ["N", 0.6967, 0.881, 0.5972], ["O", 0.0569, 0.7293, 0.7765], ["Ta", 0.8254, 0.5464, 0.0633], ["O", 0.4386, 0.3861, 0.4483], ["O", 0.9912, 0.9251, 0.9269], ["O", 0.9818, 0.495, 0.0227], ["O", 0.2227, 0.2055, 0.3039], ["O", 0.4645, 0.8558, 0.844], ["O", 0.5682, 0.0562, 0.7742], ["Ta", 0.4196, 0.1364, 0.8256], ["Ta", 0.136, 0.4555, 0.6363], ["O", 0.1835, 0.1113, 0.5188], ["N", 0.18, 0.4638, 0.2806], ["O", 0.8676, 0.9928, 0.4293], ["N", 0.4226, 0.0676, 0.4344], ["N", 0.5644, 0.5422, 0.2497], ["O", 0.536, 0.2645, 0.261], ["Ta", 0.1392, 0.3313, 0.3642], ["O", 0.9383, 0.1616, 0.9739], ["Ta", 0.1492, 0.8143, 0.2198], ["O", 0.1884, 0.9279, 0.3479], ["Ta", 0.5863, 0.7497, 0.5326], ["O", 0.801, 0.1117, 0.6716], ["La", 0.3681, 0.7157, 0.9786], ["Ta", 0.1444, 0.751, 0.4935], ["Ta", 0.596, 0.8931, 0.7531], ["O", 0.8596, 0.0517, 0.172], ["O", 0.4695, 0.5378, 0.8797], ["Ta", 0.3319, 0.8574, 0.7051], ["O", 0.4735, 0.6165, 0.5414], ["N", 0.7031, 0.5455, 0.9386], ["Ta", 0.4468, 0.3499, 0.6005], ["Ta", 0.6221, 0.7057, 0.2268], ["Ta", 0.0719, 0.8949, 0.7889], ["Ta", 0.8534, 0.7001, 0.3535], ["O", 0.724, 0.8389, 0.8441], ["O", 0.3604, 0.2223, 0.6545], ["O", 0.9468, 0.8956, 0.6639], ["O", 0.6737, 0.1018, 0.3935], ["O", 0.8709, 0.6008, 0.7525], ["N", 0.9768, 0.2991, 0.3715], ["N", 0.194, 0.8561, 0.6104], ["N", 0.7859, 0.6386, 0.1956], ["O", 0.5666, 0.3768, 0.0574], ["O", 0.0863, 0.4815, 0.7977], ["Ta", 0.4654, 0.5883, 0.7111], ["Ta", 0.6344, 0.3962, 0.2258], ["O", 0.3407, 0.6896, 0.7557], ["O", 0.2594, 0.1869, 0.8469], ["Ta", 0.1711, 0.5304, 0.1255], ["O", 0.5442, 0.7492, 0.0982], ["N", 0.2644, 0.8575, 0.1077], ["N", 0.7531, 0.8299, 0.2894], ["O", 0.9957, 0.7678, 0.4212], ["O", 0.0239, 0.8987, 0.1722], ["O", 0.8031, 0.3466, 0.5897], ["O", 0.5395, 0.7548, 0.3699], ["O", 0.4836, 0.2816, 0.8532], ["O", 0.8841, 0.6832, 0.9565], ["O", 0.2058, 0.3643, 0.5101], ["O", 0.7737, 0.4041, 0.1308], ["O", 0.7305, 0.3804, 0.3613], ["O", 0.081, 0.6684, 0.1902], ["O", 0.1645, 0.6099, 0.5688], ["O", 0.6073, 0.0044, 0.2129], ["O", 0.319, 0.595, 0.1417], ["Ta", 0.7502, 0.6673, 0.8267], ["Ta", 0.8761, 0.4017, 0.4419], ["O", 0.0892, 0.0571, 0.745], ["N", 0.4746, 0.8496, 0.6122], ["O", 0.9121, 0.5437, 0.3686], ["N", 0.1435, 0.0932, 0.0693], ["Ta", 0.5824, 0.4143, 0.9064], ["O", 0.2406, 0.7209, 0.3666], ["Ta", 0.9867, 0.0339, 0.0565], ["Ta", 0.0236, 0.612, 0.8817], ["O", 0.7085, 0.319, 0.8304], ["La", 0.3752, 0.5561, 0.3511], ["N", 0.6134, 0.6808, 0.7149], ["O", 0.7435, 0.679, 0.469], ["O", 0.3338, 0.0266, 0.7171], ["O", 0.1962, 0.3947, 0.042], ["Ta", 0.27, 0.0664, 0.3827], ["O", 0.2242, 0.8757, 0.8499], ["O", 0.9958, 0.4541, 0.5662], ["Ta", 0.2015, 0.1528, 0.6774], ["Ta", 0.2907, 0.0199, 0.0807], ["O", 0.5576, 0.4411, 0.6937]]}, "structure_after_r2scan": {"lattice_angstrom": [[11.378, 0.106, -0.169], [0.106, 11.928, 0.04], [-0.169, 0.04, 11.315]], "sites_fractional": [["O", 0.1191, 0.2898, 0.7087], ["O", 0.5832, 0.2463, 0.599], ["O", 0.4164, 0.0554, 0.9652], ["La", 0.1052, 0.2762, 0.9381], ["Ta", 0.7254, 0.2495, 0.6787], ["O", 0.3699, 0.0702, 0.2132], ["Ta", 0.5315, 0.115, 0.3119], ["Ta", 0.7579, 0.9823, 0.2798], ["O", 0.1597, 0.6377, 0.9692], ["O", 0.3316, 0.4621, 0.6751], ["Ta", 0.8189, 0.9716, 0.5761], ["N", 0.6888, 0.8767, 0.5941], ["O", 0.0501, 0.7374, 0.7852], ["Ta", 0.8271, 0.5473, 0.0691], ["O", 0.4358, 0.3927, 0.4495], ["O", 0.9854, 0.9355, 0.9196], ["O", 0.9894, 0.5074, 0.0378], ["O", 0.2197, 0.2162, 0.2926], ["O", 0.4632, 0.8526, 0.8435], ["O", 0.5689, 0.0463, 0.7735], ["Ta", 0.4274, 0.1356, 0.8212], ["Ta", 0.139, 0.4492, 0.6448], ["O", 0.1828, 0.1233, 0.5112], ["N", 0.1781, 0.4721, 0.2876], ["O", 0.8687, 0.9805, 0.4216], ["N", 0.4237, 0.0881, 0.4341], ["N", 0.5632, 0.5404, 0.2453], ["O", 0.5451, 0.2657, 0.2615], ["Ta", 0.144, 0.3373, 0.3644], ["O", 0.9449, 0.1672, 0.9817], ["Ta", 0.1593, 0.8208, 0.2236], ["O", 0.2044, 0.9394, 0.3412], ["Ta", 0.5802, 0.7445, 0.5353], ["O", 0.7961, 0.1055, 0.6664], ["La", 0.3635, 0.7117, 0.9792], ["Ta", 0.1372, 0.7397, 0.5073], ["Ta", 0.595, 0.8889, 0.7523], ["O", 0.8548, 0.0397, 0.1637], ["O", 0.47, 0.5344, 0.8799], ["Ta", 0.3309, 0.8636, 0.7085], ["O", 0.4615, 0.6203, 0.542], ["N", 0.7061, 0.5391, 0.9349], ["Ta", 0.4429, 0.3485, 0.6017], ["Ta", 0.6165, 0.6989, 0.2268], ["Ta", 0.0692, 0.8978, 0.7835], ["Ta", 0.8488, 0.6995, 0.3586], ["O", 0.7212, 0.8257, 0.8457], ["O", 0.3626, 0.2206, 0.6569], ["O", 0.9383, 0.9, 0.6605], ["O", 0.6762, 0.0865, 0.396], ["O", 0.8731, 0.6022, 0.7495], ["N", 0.9795, 0.3106, 0.3631], ["N", 0.1838, 0.8501, 0.6185], ["N", 0.7842, 0.6401, 0.1969], ["O", 0.5729, 0.3752, 0.0525], ["O", 0.0862, 0.4846, 0.8024], ["Ta", 0.4547, 0.5856, 0.7118], ["Ta", 0.635, 0.3978, 0.2238], ["O", 0.3406, 0.6935, 0.7555], ["O", 0.2634, 0.1803, 0.8475], ["Ta", 0.1659, 0.535, 0.1279], ["O", 0.5418, 0.7439, 0.0928], ["N", 0.2763, 0.8567, 0.1115], ["N", 0.7452, 0.8233, 0.2863], ["O", 0.9883, 0.7656, 0.4305], ["O", 0.0319, 0.9045, 0.1714], ["O", 0.8158, 0.3346, 0.5864], ["O", 0.528, 0.7444, 0.3665], ["O", 0.4927, 0.2745, 0.8529], ["O", 0.8802, 0.679, 0.9578], ["O", 0.2107, 0.3612, 0.5165], ["O", 0.7797, 0.4103, 0.1374], ["O", 0.7282, 0.3848, 0.3663], ["O", 0.0902, 0.6804, 0.1919], ["O", 0.1637, 0.6025, 0.5812], ["O", 0.6033, 0.009, 0.2063], ["O", 0.3171, 0.5957, 0.1457], ["Ta", 0.7476, 0.6613, 0.8246], ["Ta", 0.8798, 0.4057, 0.4411], ["O", 0.0897, 0.0548, 0.7349], ["N", 0.4689, 0.8475, 0.6118], ["O", 0.9075, 0.5478, 0.3718], ["N", 0.1508, 0.0849, 0.0633], ["Ta", 0.5877, 0.4123, 0.8987], ["O", 0.2353, 0.7294, 0.3802], ["Ta", 0.9879, 0.0332, 0.0535], ["Ta", 0.0202, 0.6146, 0.88], ["O", 0.7166, 0.3196, 0.8259], ["La", 0.3742, 0.563, 0.3511], ["N", 0.6082, 0.6734, 0.7107], ["O", 0.7356, 0.678, 0.4713], ["O", 0.3317, 0.0272, 0.7118], ["O", 0.1985, 0.4022, 0.0482], ["Ta", 0.2705, 0.0797, 0.3734], ["O", 0.2239, 0.8809, 0.854], ["O", 0.9968, 0.454, 0.5687], ["Ta", 0.1995, 0.1528, 0.6757], ["Ta", 0.2996, 0.013, 0.0748], ["O", 0.5524, 0.4403, 0.6951]]}, "run_times": ["r²SCAN and HSE06 on the channel's crystal in our DFT code (8 atoms): 8 s on 16 vCPUs (Intel Xeon).", "melt, quench and vibrations of the glass with PET-MAD, 6 runs (99 atoms): 1,148 to 2,768 s each on 4 vCPUs (AMD EPYC, Intel Xeon).", "r²SCAN relaxation of the glass in our DFT code, 6 runs (99 atoms): 206 to 653 s each on 16 vCPUs (AMD EPYC, Intel Xeon).", "levels of the glass in our DFT code, once with HSE06 and twice with dielectric-dependent PBE0, 6 runs (99 atoms): 255 to 843 s each on 16 vCPUs (AMD EPYC).", "melt and quench of the insulator on the channel with PET-MAD, 10 runs (271 atoms): 678 to 1,965 s each on 16 vCPUs (AMD EPYC, Intel Xeon).", "r²SCAN relaxation of the stack in our DFT code, 10 runs (367 atoms): 216 to 543 s each on 16 vCPUs (AMD EPYC, Intel Xeon)."]}